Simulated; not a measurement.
{"formula": "BaCO3", "space_group": "Pnma", "property": "point defect", "of": {"defect": "Na on Ba's site"}, "method": {"name": "HSE06 supercell at one k-point, with the atoms held where r²SCAN left them after a search in PBEsol, and corrected for its size", "program": "VASP 6.6.1, with our DFT code for the band gap and the permittivities, and pydefect 0.10.1 for the correction", "known_error": "Only two deep acceptors' levels were checked, which were 0.06 and 0.13 eV deeper than measured; it binds localised holes less deeply than our study in r²SCAN, by up to 2 eV in the widest gaps."}, "notes": ["Charges from +1 to −1 were calculated, in a supercell of 80 atoms whose images lie 11.0 Å apart. There, at one mean-value k-point, away from Γ, VASP relaxed eleven defect structures with PBEsol, and then, with r²SCAN, the best at each charge that the defect held. A relaxation stops, often at its first step in the second functional, once it is predicted to gain under 4 meV more in the first or 8 meV in the second, and that gain is counted. One that runs out of steps may have up to 50 meV left. The size correction (after Kumagai and Oba) uses a static permittivity of 6.9 to 7.8 by axis.", "Only the nearest neighbours are listed, so longer bonds may be left out.", "The remaining notes are on the crystal's structure and ground state.", "The gap in r²SCAN is typically 20 to 30% too narrow, by our tests."], "caution": "Some of these results are doubtful; see the notes after them.", "structure": {"cell": {"a": 6.396, "b": 5.332, "c": 8.948}, "sites": [["Ba", "4c", 0.2458, 0.25, 0.0838], ["C", "4c", 0.0823, 0.25, 0.7441], ["O", "4c", 0.0892, 0.25, 0.6001], ["O", "8d", 0.0825, 0.0406, 0.8163]], "relaxed_in": "r²SCAN", "starting_structure": "a measured one from the Crystallography Open Database"}, "values": {"host_band_gap_eV": 6.27, "stable_charges": [0, -1], "further_charges_may_be_stable": true, "transition_levels": [{"charges": "0/-1", "above_valence_band_eV": 0.69, "below_conduction_band_eV": 5.58}]}, "ground_state": {"method": "r²SCAN", "program": "our DFT code", "energy_above_hull_meV_per_atom": 0, "magnetic_order": "none"}, "notes_on_the_results": {"notes": ["VASP then ran HSE06 on two of the defect's structures and on the perfect cell, with the atoms held. Those are the states that were stable in r²SCAN or might become so, and the hybrid hasn't tested any other charge. The valence-band top is the perfect cell's highest level, moved by r²SCAN's step from its k-point to the true top, and the gap of 6.3 eV is HSE06's by our DFT code.", "As the Fermi level rises through the gap, the defect's charge goes from 0 to −1. (0/−1) lies 0.69 eV above the valence-band top and 5.58 eV below the conduction-band bottom. No positive state was found to be stable in the gap (but no starting structure put a second hole into the first one's distortion).", "Counting from the valence-band top, the study from r²SCAN's energies, in the same gap, has (0/−1) at 1.77 eV. That study's energy at a charge of 0 isn't plain r²SCAN's, whose self-interaction tends to spread a carrier. The trapped hole's energy is taken from its orbital, as calculated in the same structure without that carrier.", "At a charge of −1, it has 6 O at 2.53 to 2.98 Å and 2 C at 3.11 Å, where Ba had 9 O at 2.74 to 2.87 Å and 3 C at 3.22 Å (of which 1 C is now 3.59 Å away and 3 O are now 3.17 to 3.20 Å away), and lies 0.4 Å off the site. At a charge of 0, with one unpaired electron and 90% of the atoms' spin on three O, it has 6 O at 2.40 to 2.82 Å and 2 C at 2.95 Å, where Ba had 9 O at 2.74 to 2.87 Å and 3 C at 3.22 Å (of which 1 C is now 3.71 Å away and 3 O are now 3.16 to 3.31 Å away), and lies 0.6 Å off the site.", "With self-interaction taken out, the study in r²SCAN traps a hole 1.77 eV from the valence-band top, at a charge of 0. Methods can differ by half an eV or more on such a carrier, even on one structure.", "HSE06 often makes so wide a gap too narrow, by a few tenths of an eV or, in the widest, by over 2 eV, so levels may lie further from one edge or both than is given, and one just inside the true gap may be missed."]}, "run_times": {"this_property": ["Our DFT code, r²SCAN single point (20 atoms, 36 k-points): 11 s on 4 vCPUs (AMD EPYC).", "Our DFT code, HSE06 single point (20 atoms, 24 k-points): 39 s on 16 vCPUs (AMD EPYC).", "Our DFT code, r²SCAN single point with band energies (20 atoms, 90 k-points, bands at 4 k-points): 13 s on 4 vCPUs (AMD EPYC).", "Our DFT code, r²SCAN DFPT Γ-point phonons, permittivity and Born charges with their ground state (20 atoms, 36 k-points, further k-points of its own for the field's response): 31 s on 16 vCPUs (AMD EPYC).", "pydefect, finite-size charge corrections, 24 runs: 2 to 5 s each on 4 vCPUs, summing to 63 s.", "Its runs, timed or not, include those on the perfect crystal, and the semilocal search for the defect's structures."]}}